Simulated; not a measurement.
{"formula": "Th3BSe2", "space_group": "C2/m", "property": "plasma frequency and Fermi velocity", "method": {"name": "r²SCAN+rVV10", "program": "The DFT code and BoltzTraP2 26.3.1", "known_error": "In our tests on 28 metals, its plasma frequencies missed the measured ones by 13% in the median and were mostly too high, most of all in the magnets Fe and FeSn, at 1.7 and 2.6 times the measured."}, "notes": ["BoltzTraP2 interpolated the bands from 227 irreducible k-points. The sums over the Fermi surface are at 300 K, without spin–orbit coupling. The plasma frequency is Drude's, unscreened. All electrons are taken to have one mean free path λ, which isn't calculated. Correlations that make electrons heavier are left out."], "values": {"plasma_frequency_eV": 2.94, "rms_fermi_velocity_1e5_m_per_s": 4.75, "resistivity_times_mean_free_path_1e-16_ohm_m2": 28.5, "lowest_plasma_frequency_eV": 1.94, "highest_plasma_frequency_eV": 3.36, "resistivity_times_mean_free_path_along_best_axis_1e-16_ohm_m2": 22.5, "resistivity_times_mean_free_path_along_worst_axis_1e-16_ohm_m2": 55.7}, "structure": {"cell": {"a": 7.086, "b": 12.287, "c": 7.306, "beta": 108.9}, "sites": [["Th", "4i", 0.286, 0, 0.7863], ["Th", "8j", 0.2493, 0.3211, 0.784], ["B", "4g", 0, 0.333, 0], ["Se", "2a", 0, 0, 0], ["Se", "2d", 0, 0.5, 0.5], ["Se", "4h", 0, 0.16, 0.5]], "relaxed_in": "r²SCAN+rVV10", "starting_structure": "a calculated one from the Alexandria database"}, "ground_state": {"method": "r²SCAN+rVV10", "program": "dft", "energy_above_hull_meV_per_atom": 0, "magnetic_order": "none"}, "notes_on_the_results": {"notes": ["The plasma frequency is 3.36 eV along b, 3.30 along a and 1.94 normal to the ab plane, with a root mean square of 2.94. On their own k-mesh, these sums have 0.37 states per eV and atom at the Fermi level.", "The resistivity times λ is 22.5 × 10⁻¹⁶ Ω m² at 2° from a, 23.2 along b and 55.7 at 2° from the normal to the ab plane, with a harmonic mean of 28.5."]}, "run_times": {"this_property": ["r²SCAN+rVV10 single point with band energies, 3 runs (12 atoms, 180 k-points): from 12 s (bands at 227 k-points) to 40 s (bands at 320 k-points) on 16 vCPUs, summing to 84 s.", "BoltzTraP2, band interpolation and Boltzmann transport, 2 runs (12 atoms, 6 bands): 2 s (88 irreducible k-points) and 3 s (227 irreducible k-points) on 4 vCPUs (AMD EPYC).", "Together these used 23 vCPU-minutes."]}}